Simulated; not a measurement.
{"formula": "AgCd2AlO4", "space_group": "I-42m", "property": "Seebeck coefficient against doping and temperature", "of": {"carriers": "holes"}, "method": {"name": "Boltzmann equation at a constant relaxation time, on r²SCAN's bands with spin–orbit coupling", "program": "The DFT code and BoltzTraP2 26.3.1", "known_error": "In our tests on 18 doped crystals with gaps under 1 eV in r²SCAN, it missed 76 measured coefficients by 24 μV/K in the median, and nine in ten by under 100."}, "notes": ["BoltzTraP2 interpolated the bands from 121 k-points that symmetry leaves distinct, and misses further points near the edges by about 1 meV.", "The undoped values hang on the gap, and the coefficient above all on the assumption that electrons and holes have the same relaxation time.", "Each mass is that of one parabolic band with as many holes and the same conductivity or Seebeck coefficient. Those are of the holes alone, and count the undoped crystal's own among them.", "The values without an axis are for grains of all orientations side by side.", "While one sign of carrier conducts, the coefficient depends on how the relaxation time changes with energy, and not on its length. The second set of values has scattering in proportion to the density of states, which in doped crystals missed measurements by more, nearly always falling short, and sometimes had the wrong sign.", "Doping only moves the Fermi level in the static crystal's bands, which is crude at 10²¹ per cm³. Phonon drag and polarons are left out, and whether the crystal can be so doped or so heated isn't calculated.", "The remaining notes are on the crystal's structure and ground state.", "r²SCAN puts Cu's and Ag's filled d levels too high, so such a compound's gap is typically 0.8 to 1.5 eV too narrow, and can close."], "caution": "Some of these results are doubtful; see the notes after them.", "structure": {"cell": {"a": 5.116, "c": 8.756}, "sites": [["Ag", "2a", 0, 0, 0], ["Cd", "4d", 0, 0.5, 0.25], ["Al", "2b", 0, 0, 0.5], ["O", "8i", 0.2011, 0.2011, 0.3854]], "relaxed_in": "r²SCAN", "starting_structure": "a calculated one from the Alexandria database"}, "values": {"net_doping_per_cm3": [1e+18, 1e+19, 1e+20, 1e+21], "seebeck_coefficient_microvolt_per_K": {"300 K": [250, 529, 342, 153], "600 K": [-152, -77, 342, 206], "900 K": [-122, -113, 71, 219]}, "seebeck_coefficient_with_scattering_by_density_of_states_microvolt_per_K": {"300 K": [-474, -111, 279, 130], "600 K": [-181, -217, -304, 119], "900 K": [-128, -137, -199, -148]}, "seebeck_coefficient_by_axis_microvolt_per_K": {"a": {"300 K": [363, 534, 344, 154], "600 K": [-117, -11, 361, 206], "900 K": [-97, -82, 137, 222]}, "c": {"300 K": [-343, 416, 292, 118], "600 K": [-225, -249, -1, 192], "900 K": [-176, -183, -208, 137]}}, "conductivity_over_relaxation_time_1e18_per_ohm_m_s": {"300 K": [0.02, 0.11, 1.1, 11], "600 K": [0.84, 0.63, 1.1, 9.6], "900 K": [2.9, 2.7, 1.9, 8.4]}, "conductivity_over_relaxation_time_by_axis_1e18_per_ohm_m_s": {"a": {"300 K": [0.025, 0.16, 1.6, 16], "600 K": [0.86, 0.68, 1.5, 14], "900 K": [3.0, 2.8, 2.4, 12]}, "c": {"300 K": [0.0095, 0.015, 0.14, 0.98], "600 K": [0.81, 0.52, 0.18, 0.83], "900 K": [2.8, 2.5, 1.1, 0.84]}}, "undoped_seebeck_coefficient_microvolt_per_K": {"300 K": -307, "600 K": -157, "900 K": -123}, "undoped_seebeck_coefficient_with_scattering_by_density_of_states_microvolt_per_K": {"300 K": -367, "600 K": -177, "900 K": -127}, "undoped_seebeck_coefficient_by_axis_microvolt_per_K": {"a": {"300 K": -259, "600 K": -126, "900 K": -99}, "c": {"300 K": -406, "600 K": -222, "900 K": -175}}, "undoped_conductivity_over_relaxation_time_1e18_per_ohm_m_s": {"300 K": 0.033, "600 K": 0.88, "900 K": 3.0}, "undoped_conductivity_over_relaxation_time_by_axis_1e18_per_ohm_m_s": {"a": {"300 K": 0.033, "600 K": 0.9, "900 K": 3.0}, "c": {"300 K": 0.032, "600 K": 0.85, "900 K": 2.8}}, "undoped_carriers_of_each_sign_per_cm3": {"300 K": 2.5e+17, "600 K": 7.6e+18, "900 K": 2.8e+19}, "fermi_level_below_the_valence_band_top_eV": {"300 K": [-0.15, -0.09, -0.03, 0.04], "600 K": [-0.26, -0.23, -0.13, 0.01], "900 K": [-0.33, -0.32, -0.23, -0.04]}, "conductivity_mass_in_electron_masses": {"300 K": [2.5, 2.5, 2.5, 2.6], "600 K": [2.8, 2.8, 2.8, 2.9], "900 K": [3.3, 3.3, 3.3, 3.4]}, "seebeck_mass_in_electron_masses": {"300 K": [6.6, 6.6, 6.6, 6.3], "600 K": [5.4, 5.4, 5.4, 5.1], "900 K": [4.3, 4.3, 4.3, 4.1]}, "highest_power_factor_over_relaxation_time_1e10_W_per_m_K2_s": {"300 K": 25, "600 K": 40, "900 K": 40}, "doping_at_that_power_factor_per_cm3": {"300 K": 9e+20, "600 K": 1e+21, "900 K": 1e+21}, "seebeck_coefficient_at_that_power_factor_microvolt_per_K": {"300 K": 162, "600 K": 206, "900 K": 219}, "gap_of_these_bands_eV": 0.25}, "ground_state": {"method": "r²SCAN", "program": "dft", "energy_above_hull_meV_per_atom": 93, "magnetic_order": "none"}, "notes_on_the_results": {"notes": ["The undoped crystal's own electrons and holes change the coefficient by 10 μV/K or more up to 10¹⁸ per cm³ at 300 K, up to 10²⁰ at 600 K and up to 10²⁰ at 900 K, and the second set's often at heavier doping and lower temperature too. Those values, of which some even have their sign reversed, hang on the gap, and on giving electrons and holes the same relaxation time. r²SCAN usually makes a gap too narrow. HSE06 gives these bands a gap of 1.34 eV.", "The bands have a gap of 0.25 eV, against a gap of 0.28 eV without spin–orbit coupling.", "Within 0.3 eV of their top, the valence bands have maxima at a point near k = (0.57, 0, 0) (4 valleys). Here k is in the reciprocal axes of the conventional cell. Valleys with a barrier of under 15 meV between them count as one.", "The highest power factor is sought among the dopings of 10¹⁷ to 10²¹ per cm³ that give the coefficient the carriers' own sign, and leave the Fermi level within 0.5 eV of the gap. At 600 and 900 K it is still rising at one of those limits."]}, "run_times": {"this_property": ["r²SCAN+SOC single point with band energies, 3 runs (8 atoms, 200 k-points): from 8 s (bands at 19 k-points) to 18 s (bands at 103 k-points) on 16 vCPUs (AMD EPYC), summing to 37 s.", "BoltzTraP2, band interpolation and Boltzmann transport (8 atoms, 10 bands, 121 irreducible k-points): 7 s on 4 vCPUs (Intel Xeon).", "BoltzTraP2, band interpolation and search for valleys (8 atoms, 10 bands, 121 irreducible k-points): 2 s on 4 vCPUs (Intel Xeon).", "Together these used 10 vCPU-minutes."]}}